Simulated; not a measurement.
{"formula": "GeNb2O6", "space_group": "Cc", "property": "Seebeck coefficient against doping and temperature", "of": {"carriers": "holes"}, "method": {"name": "Boltzmann equation at a constant relaxation time, on HSE06's bands with spin–orbit coupling, as our own script fitted them to its levels and r²SCAN's", "program": "The DFT code and BoltzTraP2 26.3.1", "known_error": "In our only tests with gaps over 1 eV in r²SCAN, on three oxides and TiCoSb, whose gaps reach 2.2 eV, it fell short of all 14 measured coefficients, typically by a third. Our checks add no k-points between the lines that a note describes, so a value can occasionally be off by several times what they show, above all where many bands cross near an edge, as in a supercell."}, "notes": ["Each mass is that of one parabolic band with as many holes and the same conductivity or Seebeck coefficient.", "The values without an axis are for grains of all orientations side by side. In so low a symmetry the axes are the conductivity's principal ones, which are found anew at each doping and temperature.", "While one sign of carrier conducts, the coefficient depends on how the relaxation time changes with energy, and not on its length. The second set of values has scattering in proportion to the density of states, which in doped crystals missed measurements by more, nearly always falling short, and sometimes had the wrong sign.", "The highest power factor is sought among the dopings of 10¹⁷ to 10²¹ per cm³ that give the coefficient the carriers' own sign, and leave the Fermi level within 0.5 eV of the gap.", "Doping only moves the Fermi level in the static crystal's bands, which is crude at 10²¹ per cm³. Phonon drag and polarons are left out, and whether the crystal can be so doped or so heated isn't calculated.", "The remaining notes are on the crystal's structure and ground state.", "The gap in r²SCAN is typically 20 to 30% too narrow, by our tests."], "values": {"net_doping_per_cm3": [1e+18, 1e+19, 1e+20, 1e+21], "seebeck_coefficient_microvolt_per_K": {"300 K": [610, 412, 219, 63], "600 K": [690, 492, 295, 113], "900 K": [735, 536, 339, 149]}, "seebeck_coefficient_with_scattering_by_density_of_states_microvolt_per_K": {"300 K": [568, 370, 177, 19], "600 K": [642, 444, 247, 67], "900 K": [694, 496, 299, 117]}, "seebeck_coefficient_by_axis_microvolt_per_K": {"best conducting": {"300 K": [603, 405, 212, 56], "600 K": [681, 483, 287, 111], "900 K": [731, 532, 336, 153]}, "second": {"300 K": [620, 422, 229, 70], "600 K": [704, 506, 309, 114], "900 K": [740, 541, 342, 136]}, "third": {"300 K": [638, 440, 245, 82], "600 K": [711, 513, 315, 122], "900 K": [746, 548, 350, 154]}}, "conductivity_over_relaxation_time_1e18_per_ohm_m_s": {"300 K": [0.015, 0.15, 1.4, 11], "600 K": [0.011, 0.11, 1.1, 8.8], "900 K": [0.0088, 0.088, 0.86, 7.2]}, "conductivity_over_relaxation_time_by_axis_1e18_per_ohm_m_s": {"best conducting": {"300 K": [0.031, 0.31, 3.0, 21], "600 K": [0.023, 0.23, 2.2, 17], "900 K": [0.017, 0.17, 1.7, 14]}, "second": {"300 K": [0.0089, 0.089, 0.88, 7.5], "600 K": [0.0077, 0.077, 0.75, 6.2], "900 K": [0.0062, 0.062, 0.61, 5.0]}, "third": {"300 K": [0.0041, 0.041, 0.42, 4.3], "600 K": [0.0039, 0.039, 0.39, 3.5], "900 K": [0.0032, 0.032, 0.32, 2.8]}}, "fermi_level_below_the_valence_band_top_eV": {"300 K": [-0.12, -0.06, 0.0, 0.12], "600 K": [-0.3, -0.18, -0.06, 0.09], "900 K": [-0.51, -0.33, -0.15, 0.06]}, "conductivity_mass_in_electron_masses": {"300 K": [1.9, 1.9, 2.0, 2.6], "600 K": [2.5, 2.5, 2.5, 3.2], "900 K": [3.2, 3.2, 3.3, 3.9]}, "seebeck_mass_in_electron_masses": {"300 K": [2.5, 2.5, 2.4, 2.1], "600 K": [2.3, 2.3, 2.3, 2.1], "900 K": [2.2, 2.2, 2.1, 2.0]}, "highest_power_factor_over_relaxation_time_1e10_W_per_m_K2_s": {"300 K": 7.5, "600 K": 14, "900 K": 17}, "doping_at_that_power_factor_per_cm3": {"300 K": 2e+20, "600 K": 4e+20, "900 K": 6e+20}, "seebeck_coefficient_at_that_power_factor_microvolt_per_K": {"300 K": 156, "600 K": 176, "900 K": 185}, "gap_of_these_bands_eV": 2.68}, "structure": {"cell": {"a": 16.862, "b": 4.876, "c": 5.574, "beta": 89.99}, "sites": [["Ge", "4a", 0, 0.1895, 0], ["Nb", "4a", 0.1627, 0.2457, 0.3805], ["Nb", "4a", 0.3255, 0.2567, 0.0232], ["O", "4a", 0.0599, 0.077, 0.2946], ["O", "4a", 0.1321, 0.4588, 0.6309], ["O", "4a", 0.2083, 0.0612, 0.0457], ["O", "4a", 0.2713, 0.4371, 0.3423], ["O", "4a", 0.3483, 0.0415, 0.7598], ["O", "4a", 0.4213, 0.4253, 0.0756]], "relaxed_in": "r²SCAN", "starting_structure": "a guess, made by putting other elements into another crystal's structure, and relaxing or resizing it with learned potentials"}, "ground_state": {"method": "r²SCAN", "program": "dft", "energy_above_hull_meV_per_atom": 17, "magnetic_order": "none"}, "notes_on_the_results": {"notes": ["The bands are r²SCAN's, corrected by a fit to HSE06's own levels at 39 k-points. Near the edges the fit misses a point that is left out of it by about 2 meV, on average.", "The bands have a gap of 2.68 eV, against a gap of 2.06 eV in r²SCAN with spin–orbit coupling.", "Within 0.3 eV of their top, the valence bands have maxima at the zone-boundary point k = (1, 0, 0) (one valley). Here k is in the reciprocal axes of the conventional cell. Valleys with a barrier of under 15 meV between them count as one. Where two bands cross, the interpolation can make the crossing look like a valley.", "The sums count the calculated bands' states within 1.2 eV of the band edges, with BoltzTraP2's limit on the Fermi function's argument (fd._FD_XMAX) set to 60. For the second set, our script finds the mean squared velocity at each energy in bins of 0.005 meV, on up to eight randomly shifted k-meshes.", "BoltzTraP2 interpolated the bands from 1,151 k-points that symmetry leaves distinct, and misses further points near the edges by about 1 meV. The crystal's lattice planes lie up to 8.4 Å apart, so each k-point near a band edge was put on a line of 16 across the zone, at right angles to those planes. As a check, the sums were repeated with lines of half as many, and with a Fourier series that is smoother from one line to the next, each time with other random shifts. That changes the given tables of Seebeck coefficients and conductivities by 1% or less, with a coefficient's size taken as at least 86 μV/K and at most 500."]}, "run_times": {"this_property": ["r²SCAN+SOC single point with band energies, 15 runs (18 atoms, 36 k-points): from 17 s (bands at 9 k-points) to 4.6 min (bands at 94 k-points) on 16 vCPUs, summing to 29 min.", "Gaussian-process model of a hybrid's correction to the bands, 3 runs: 2 s each on 4 vCPUs (AMD EPYC), summing to 6 s.", "HSE06+SOC single point with band energies, 3 runs (18 atoms, 25 k-points, light settings): from 4.8 min to 5.0 min (both of those: bands at 9 k-points) on 16 vCPUs (AMD EPYC), summing to 15 min.", "BoltzTraP2, band interpolation and Boltzmann transport, 3 runs (18 atoms, 16 bands): from 18 s (579 irreducible k-points) to 20 s (1,151 irreducible k-points) on 4 vCPUs (Intel Xeon), summing to 58 s.", "BoltzTraP2, band interpolation and search for valleys (18 atoms, 16 bands, 218 irreducible k-points): 3 s on 4 vCPUs (Intel Xeon).", "Together these used 12 vCPU-hours."]}}